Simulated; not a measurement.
{"formula": "Ge7Si9", "space_group": "P1", "property": "band gap", "method": {"name": "HSE06, without phonons or spin–orbit coupling, but for the values that name the coupling", "program": "dft", "known_error": "In our tests on 150 semiconductors to which it gave 1 to 4 eV, HSE06 missed the measured gap by 0.3 eV on average, and was up to about 1 eV too narrow in ionic ones."}, "notes": ["HSE06's band edges were sought on its k-mesh, at points where the ground state's bands lie at or near their edges, and where its own levels pointed to a narrower gap. So a place that symmetry doesn't fix is usually taken from those bands, and is only rough.", "In our tests on 16 gaps under 4 eV, HSE06 with the coupling was 0.2 eV narrower than measured on average, and it can be 1 eV narrower in an ionic crystal.", "Coordinates of k are in the reciprocal axes of the conventional cell."], "structure": {"cell": {"a": 5.534, "b": 7.828, "c": 15.657, "alpha": 90, "beta": 90.01, "gamma": 90}, "sites": [["Ge", "1a", 0, 0, 0], ["Ge", "1a", 0.0008, 0.4954, 0], ["Ge", "1a", 0.0038, 0.9988, 0.4995], ["Ge", "1a", 0.0081, 0.4955, 0.7524], ["Ge", "1a", 0.2552, 0.0024, 0.1283], ["Ge", "1a", 0.2546, 0.493, 0.1284], ["Ge", "1a", 0.2577, 0.4944, 0.6245], ["Ge", "1a", 0.5009, 0.7491, 0.8777], ["Ge", "1a", 0.506, 0.7523, 0.6238], ["Ge", "1a", 0.5087, 0.7475, 0.1265], ["Ge", "1a", 0.7495, 0.2432, 0.7512], ["Ge", "1a", 0.7615, 0.7475, 0.2543], ["Ge", "1a", 0.7608, 0.7522, 0.7512], ["Ge", "1a", 0.9979, 0.4968, 0.4981], ["Si", "1a", 0.0063, 0.0016, 0.2539], ["Si", "1a", 0.0068, 0.4938, 0.2538], ["Si", "1a", 0.0131, 1.0001, 0.7509], ["Si", "1a", 0.2525, 0.0011, 0.6259], ["Si", "1a", 0.2526, 0.0014, 0.8754], ["Si", "1a", 0.2579, 0.4942, 0.8767], ["Si", "1a", 0.2584, 0.4962, 0.375], ["Si", "1a", 0.259, 0.9993, 0.375], ["Si", "1a", 0.4992, 0.748, 0.3766], ["Si", "1a", 0.5001, 0.2464, 0.8777], ["Si", "1a", 0.5043, 0.2475, 0.3753], ["Si", "1a", 0.505, 0.2435, 0.6236], ["Si", "1a", 0.5134, 0.2479, 0.1279], ["Si", "1a", 0.7453, 0.2475, 0.0013], ["Si", "1a", 0.7474, 0.2462, 0.4994], ["Si", "1a", 0.751, 0.7492, 0.498], ["Si", "1a", 0.7573, 0.2479, 0.2528], ["Si", "1a", 0.7553, 0.7478, 0.0013]], "relaxed_in": "r²SCAN", "starting_structure": "a calculated one from the Open Quantum Materials Database"}, "values": {"band_gap_eV": 1.05, "gap_type": "indirect", "valence_top_at": "Γ", "conduction_bottom_at": "near k = (0.17, 0, 0)", "least_direct_gap_eV": 1.11, "least_direct_gap_at": "Γ", "band_gap_with_spin_orbit_eV": 1.0}, "ground_state": {"method": "r²SCAN", "program": "dft", "energy_above_hull_meV_per_atom": 8, "band_gap_eV": 0.72, "magnetic_order": "none"}, "notes_on_the_results": {"notes": ["At their nearest, the two edges' k-points lie 0.19 Å⁻¹ apart.", "The gap with spin–orbit coupling is HSE06's, less the 0.05 eV that the coupling takes from the gap in r²SCAN on this structure."]}, "run_times": {"this_property": ["HSE06 single point with band energies (32 atoms, 18 k-points, bands at 6 k-points): 64 s on 32 vCPUs (AMD EPYC).", "r²SCAN+SOC single point with band energies (32 atoms, 24 k-points, with a search for the band edges over many further k-points): 3.9 min on 16 vCPUs (AMD EPYC).", "Together these used 96 vCPU-minutes.", "Of these, the runs added for a study of the band edges with spin–orbit coupling (methods run: r²SCAN+SOC) used 62 vCPU-minutes.", "A calculation may also rest on runs that weren't added for it."]}}